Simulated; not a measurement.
{"formula": "CaAg2P2", "space_group": "I4/mmm", "property": "plasma frequency and Fermi velocity", "method": {"name": "r²SCAN", "program": "The DFT code and BoltzTraP2 26.3.1", "known_error": "In our tests on 28 metals, its plasma frequencies missed the measured ones by 13% in the median and were mostly too high, most of all in the magnets Fe and FeSn, at 1.7 and 2.6 times the measured."}, "notes": ["BoltzTraP2 interpolated the bands from 525 irreducible k-points. The sums over the Fermi surface are at 300 K, without spin–orbit coupling. The plasma frequency is Drude's, unscreened. All electrons are taken to have one mean free path λ, which isn't calculated. Correlations that make electrons heavier are left out."], "values": {"plasma_frequency_eV": 3.28, "rms_fermi_velocity_1e5_m_per_s": 4.32, "resistivity_times_mean_free_path_1e-16_ohm_m2": 22.3, "lowest_plasma_frequency_eV": 2.82, "highest_plasma_frequency_eV": 4.06, "resistivity_times_mean_free_path_along_best_axis_1e-16_ohm_m2": 13.0, "resistivity_times_mean_free_path_along_worst_axis_1e-16_ohm_m2": 35.0}, "structure": {"cell": {"a": 4.171, "c": 10.971}, "sites": [["Ca", "2a", 0, 0, 0], ["Ag", "4d", 0, 0.5, 0.25], ["P", "4e", 0, 0, 0.3973]], "relaxed_in": "r²SCAN", "starting_structure": "a calculated one from the Alexandria database"}, "ground_state": {"method": "r²SCAN", "program": "dft", "energy_above_hull_meV_per_atom": 123, "magnetic_order": "none"}, "notes_on_the_results": {"notes": ["The plasma frequency is 2.82 eV in the ab plane and 4.06 along c, with a root mean square of 3.28. On their own k-mesh, these sums have 0.42 states per eV and atom at the Fermi level.", "The resistivity times λ is 35.0 × 10⁻¹⁶ Ω m² in the ab plane and 13.0 along c, with a harmonic mean of 22.3."]}, "run_times": {"this_property": ["r²SCAN single point with band energies, 4 runs (5 atoms, 512 k-points): from 10 s (bands at 89 k-points) to 17 s (bands at 320 k-points) on 4 vCPUs, summing to 52 s.", "r²SCAN single point with band energies (5 atoms, 512 k-points, bands at 525 k-points): 8 s on 16 vCPUs (AMD EPYC).", "BoltzTraP2, band interpolation and Boltzmann transport, 3 runs (5 atoms, 4 bands): from 8 s (187 irreducible k-points) to 10 s (525 irreducible k-points) on 4 vCPUs (Intel Xeon), summing to 28 s.", "Together these used 7.5 vCPU-minutes."]}}